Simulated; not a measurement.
{"formula": "Sc4Rh3", "space_group": "R-3m", "property": "electric field gradients and quadrupole couplings", "method": {"name": "r²SCAN", "program": "dft", "known_error": "In our tests on 74 crystals, 83 quadrupole couplings of various elements lay typically 10% from the measured ones, and within 25% four times in five, though small ones can be far off."}, "notes": ["The gradients are for atoms at rest. Vzz is the tensor's principal value of largest size. A coupling is the size of eQVzz/h, for the isotope's tabulated quadrupole moment Q (Stone, IAEA, INDC(NDS)-0833, 2021). A site's number counts its element's sites in the structure's order."], "caution": "Some of these results are doubtful; see the notes after them.", "structure": {"cell": {"a": 4.506, "c": 22.202}, "sites": [["Sc", "6c", 0, 0, 0.1262], ["Sc", "6c", 0, 0, 0.3773], ["Rh", "3a", 0, 0, 0], ["Rh", "6c", 0, 0, 0.2517]], "relaxed_in": "r²SCAN", "starting_structure": "a calculated one from the Alexandria database"}, "values": {"sites": {"Sc1": {"Vzz_1e21_V_per_m2": -2.47, "asymmetry": 0.0, "Vzz_axis": "along c (towards a neighbouring Rh)", "isotope": "45Sc", "quadrupole_coupling_size_MHz": 13.1, "highest_NQR_line_MHz": 2.81}, "Sc2": {"Vzz_1e21_V_per_m2": 2.1, "asymmetry": 0.0, "Vzz_axis": "along c (towards a neighbouring Rh)", "isotope": "45Sc", "quadrupole_coupling_size_MHz": 11.1, "highest_NQR_line_MHz": 2.39}, "Rh1": {"Vzz_1e21_V_per_m2": -0.99, "asymmetry": 0.0}, "Rh2": {"Vzz_1e21_V_per_m2": -2.11, "asymmetry": 0.0}}}, "ground_state": {"method": "r²SCAN", "program": "dft", "energy_above_hull_meV_per_atom": 39, "magnetic_order": "none"}, "notes_on_the_results": {"notes": ["At Rh1 and Rh2, a coarser mesh of k-points may change the gradient by up to a quarter, or by 0.04 × 10²¹ V/m² where it is small."]}, "run_times": {"this_property": ["r²SCAN single point with electric field gradients (7 atoms, 2,916 k-points): 7 s on 16 vCPUs (AMD EPYC).", "r²SCAN single point with electric field gradients (7 atoms, 1,372 k-points): 14 s on 4 vCPUs (AMD EPYC).", "Together these used 2.8 vCPU-minutes."]}}